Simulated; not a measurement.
{"formula": "HgMnBr4", "space_group": "R-3m", "property": "magnetocrystalline anisotropy and orbital moments", "method": {"name": "r²SCAN with spin–orbit coupling, in the projected form, by second variation", "program": "dft", "known_error": "On insulators with first-row d³ or high-spin d⁵ ions in our tests, it missed the measured anisotropy by up to 0.35 meV per magnetic atom. On eight of those in the DFT code, second variation missed by up to 0.13 meV, which was half of that crystal's measured value, and gave the wrong sign for one with a tiny anisotropy. r²SCAN has no unique form for spins that can tilt. On 60 random magnets with small cells, in the DFT code but with older PAW data and coarser k-meshes, the spin–orbit part in its multicollinear form, which we trust less, differed from the projected form's by a median of 21%, and had the other sign for 6. In the projected form, second variation came within 10% of self-consistent runs for 56 of the 58 of those that had both."}, "notes": ["These values belong to the calculated collinear order, which may well not be the real one, and another order would have others.", "With so heavy an element, second variation can be a third off a self-consistent result.", "The anisotropy is for 0 K, and includes the dipolar energy. We haven't tested the orbital moments against measurements.", "An element's sites are numbered as they come in the structure.", "The remaining notes are on the crystal's structure and ground state.", "In our tests on five chlorides and bromides, the gap in r²SCAN with a U was up to 1.5 eV too narrow.", "With spin–orbit coupling a gap in r²SCAN+U+rVV10 is usually too narrow, so it needn't be nearer the real one than the gap without.", "r²SCAN+U+rVV10 can choose the wrong magnetic order, or give one to a crystal that really has none."], "caution": "Some of these results are doubtful; see the notes after them.", "structure": {"cell": {"a": 3.942, "c": 37.706}, "sites": [["Hg", "3a", 0, 0, 0], ["Mn", "3b", 0, 0, 0.5], ["Br", "6c", 0, 0, 0.206], ["Br", "6c", 0, 0, 0.3769]], "relaxed_in": "r²SCAN+U+rVV10 (U = 1.7 eV on Mn)", "starting_structure": "a calculated one, made by putting other elements into a structure from the Materials Project or the Crystallography Open Database and relaxing it with the learned potential PET-OMat"}, "values": {"anisotropy_constant_MJ_per_m3": -0.074, "anisotropy_energy_meV_per_magnetic_atom": -0.078, "easy_plane_at_right_angles_to": "c", "direction_is_clear_of_the_known_error": false, "field_that_turns_it_out_of_the_plane_T": 0.54, "spin_magnetisation_T": 0.34, "orbital_moments_μB": {"spins along c": {"Mn": 0.012, "Br1": 0.002}, "spins along a": {"Mn": 0.012, "Br1": 0.002}}}, "ground_state": {"method": "r²SCAN+U+rVV10", "program": "dft", "energy_above_hull_meV_per_atom": 15, "magnetic_order": "ferromagnetic", "kind_of_order_is_decided_in_this_method": false}, "notes_on_the_results": {"notes": ["Spin–orbit coupling is added to the collinear state by second variation. In r²SCAN the spin moments within atomic spheres are Mn 4.54, Br1 0.08 μB. This calculation leaves out the U, so its moments and gap differ from the ground state's. Without spin–orbit coupling, and on a rough k-mesh, the gap is about 2.2 eV.", "The spins come out lying in the plane at right angles to c. Along c they cost 0.078 meV per magnetic atom more, so K = −0.074 MJ/m³. In our tests on insulators semilocal functionals have missed by as much as this K, so which direction is easiest is in some doubt.", "In meV per magnetic atom, the energy along a less that along c is made of +0.044 from spin–orbit coupling in second variation and −0.122 from the dipolar fields between the atoms (without a sample's shape). Half the change in each element's spin–orbit energy is Hg +0.000, Mn +0.014, Br +0.028. That splits what two elements cause together equally between them, and would add up to the first part if second order were exact.", "Orbital moments are means over a site's atoms, projected on orthogonalised (Löwdin) atomic orbitals, in second variation, and positive where parallel to the atom's spin.", "As a magnet it has no easy axis, and so no magnetic hardness.", "The dipolar part is summed over the spin density of the run without spin–orbit coupling. It leaves out each atom's field on itself, taking an atom to be all the points that lie nearest to it. With touching spheres as the atoms, it would be −0.121 meV per magnetic atom, in place of −0.122.", "In its projected form, r²SCAN sees the spin density only along the direction that is being tested, so a tilt of the spins away from that direction has no exchange field.", "The finest k-mesh has 512 points, with a smearing of 0.05 eV. The directions are compared by their free energies at that smearing. The PAW data and the cutoff, of 528 eV, are the defaults of the DFT code.", "The remaining notes are on the crystal's structure and ground state.", "The magnetic order is undecided, since the lowest states are too close to rank with confidence."]}, "run_times": {"this_property": ["r²SCAN single point (6 atoms, 64 k-points, spin-polarised): 10 s on 4 vCPUs (Intel Xeon).", "NumPy and SciPy, dipolar sum over the spin density: 6 s on 4 vCPUs (Intel Xeon).", "r²SCAN single point with force-theorem magnetic anisotropy, continued from the converged state, 2 runs (6 atoms, 64 k-points, spin-polarised): 20 s and 55 s (512-point k-mesh for the non-self-consistent bands) on 4 vCPUs (Intel Xeon).", "Together these used 6.1 vCPU-minutes."]}}